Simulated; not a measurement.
{"formula": "SiPN3", "space_group": "P2_1", "property": "band gap under pressure", "method": {"name": "r²SCAN, from cells of slightly less and more volume with the shape and atoms relaxed, at 0 K", "program": "dft", "known_error": "In our tests of r²SCAN on nine mostly stiff crystals without moments, the gap's dE/d ln V was on average 1.0 eV from the measured one and its dE/dP 7 meV per GPa, though a soft crystal's error per GPa can be many times that."}, "notes": ["The remaining notes are on the crystal's structure and ground state.", "The gap in r²SCAN is typically 20 to 30% too narrow, by our tests."], "values": {"gap_slope_with_pressure_meV_per_GPa": 54.0, "gap_slope_with_log_volume_eV": -7.77, "least_direct_gap_slope_with_log_volume_eV": -6.38, "hydrostatic_bulk_modulus_GPa": 144}, "structure": {"cell": {"a": 5.252, "b": 4.674, "c": 5.253, "beta": 119.66}, "sites": [["Si", "2a", 0.1746, 0, 0.1754], ["P", "2a", 0.4921, 0.4924, 0.1643], ["N", "2a", 0.1667, 0.3537, 0.0698], ["N", "2a", 0.273, 0.9318, 0.5176], ["N", "2a", 0.4145, 0.8385, 0.0685]], "relaxed_in": "r²SCAN", "starting_structure": "a calculated one from the Materials Project"}, "ground_state": {"method": "r²SCAN", "program": "dft", "energy_above_hull_meV_per_atom": 10, "band_gap_eV": 4.92, "magnetic_order": "none"}, "notes_on_the_results": {"notes": ["With 2% less and more volume (steps of 0.02 in ln V), and the shape and atoms relaxed, the pressure changes by +2.87 and −2.89 GPa, which is a bulk modulus of 144 GPa. Each 1% of volume changes a by 0.46%, b by 0.32% and c by 0.28%, and the angles too.", "The r²SCAN gap changes by +157 meV when squeezed and by −154 meV when stretched, so dE/d ln V is −7.77 eV and dE/dP is 54.0 meV per GPa.", "The least direct gap changes by +127 meV when squeezed and by −128 meV when stretched, so its dE/d ln V is −6.38 eV and its dE/dP is 44.3 meV per GPa."]}, "run_times": {"this_property": ["r²SCAN relaxation in a fixed cell, 7 runs (10 atoms, 320 k-points): from 7 s (1 step) to 21 s (5 steps) on 16 vCPUs (AMD EPYC), summing to 95 s.", "r²SCAN single point with band energies, 3 runs (10 atoms, 96 k-points): from 14 s (bands at 87 k-points) to 14 s (bands at 78 k-points) on 4 vCPUs (AMD EPYC), summing to 42 s.", "Together these used 28 vCPU-minutes."]}}